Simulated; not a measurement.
{"formula": "Au4SiP8", "space_group": "I4_1/a", "property": "refractive index and optical absorption", "method": {"name": "r²SCAN by independent particles, moved to HSE06's gap, without excitons, local fields, phonons or spin–orbit coupling", "program": "dft", "known_error": "In our tests on 54 crystals with direct gaps over 1.2 eV, it missed the refractive index measured below the gap by 3% on average, while Abbe numbers were about a quarter too high, and absorption near the edge was often only half the measured."}, "notes": ["If p, d or f levels of Au form a band edge, spin–orbit coupling mixes them, which can brighten a weak or forbidden transition, though not one that parity forbids, and can shrink the spread between polarisations.", "The onsets share the error of HSE06's gap. In our tests on 150 semiconductors to which it gave 1 to 4 eV, HSE06 missed the measured gap by 0.3 eV on average, and was up to about 1 eV too narrow in ionic ones.", "Coordinates of k are in the reciprocal axes of the conventional cell."], "values": {"refractive_index_at_long_wavelengths": 3.97, "electronic_permittivity": 15.8, "refractive_index_at_589_nm": 5.09, "refractive_index_at_589_nm_by_polarisation": {"across c": 5.13, "along c": 5.01}, "birefringence_at_long_wavelengths": 0.091, "birefringence_at_589_nm": 0.127, "abbe_number": null, "onset_of_direct_absorption_at_1_per_μm_eV": 1.66, "onset_above_band_gap_eV": 0.43, "onset_of_direct_absorption_at_10_per_μm_eV": 1.83, "direct_absorption_at_589_nm_per_μm": 37, "efficiency_of_an_ideal_solar_cell_0.5_μm_thick_by_direct_absorption_percent": 20.9}, "structure": {"origin_choice": 2, "cell": {"a": 12.94, "c": 5.897}, "sites": [["Au", "16f", 0.0341, 0.0639, 0.6949], ["Si", "4a", 0, 0.25, 0.125], ["P", "16f", 0.0936, 0.1471, 0.36], ["P", "16f", 0.1599, 0.4722, 0.0938]], "relaxed_in": "r²SCAN", "starting_structure": "a guess, made by putting other elements into another crystal's structure, and relaxing or resizing it with learned potentials"}, "ground_state": {"method": "r²SCAN", "program": "dft", "energy_above_hull_meV_per_atom": 83, "magnetic_order": "none"}, "notes_on_the_results": {"notes": ["Every transition is moved up by 0.42 eV, which makes the least direct gap 1.58 eV, as in HSE06. The band gap in HSE06 is 1.23 eV, and without phonons nothing is absorbed between the two.", "The transition across r²SCAN's least direct gap, at a point near k = (0, 0, 0.42), is weak: its Kane energy 2|p|²/m is 0.90 eV, as a mean over polarisations (1.4 across c and 0.00 along c). That is summed over the 2 transitions within about 0.03 eV of the lowest. The first transition at that point whose mean Kane energy is 1 eV or more lies 0.76 eV higher.", "Some polarisation reaches 1 per μm at 1.61 eV, and at 1.72 eV all of them do, a spread of 0.11 eV. By axis, it is first reached at 1.61 eV across c and 1.72 eV along c.", "Up to 9 eV, the mean ε₂, smoothed by 0.1 eV, has a peak of 21 at 3.0 eV.", "Light of 589 nm lies above the direct gap, so the index there is the real part of a complex one, which we haven't tested and which can change fast with the wavelength. The mean index doesn't rise from 656 nm to 486, where it is 5.51 and 4.51, so it has no Abbe number.", "Sunlight (AM1.5G) offers 38.4 mA/cm² above the band gap of 1.23 eV, of which a film 500 nm thick on a mirror, with no reflection at its front, absorbs 24.5 by direct transitions. With only the radiative loss of a perfect absorber with that gap, a film's efficiency would be 20.9%. With so indirect a gap a real film also absorbs with a phonon's help, as silicon does, and could be far more efficient.", "The remaining notes are on the crystal's structure and ground state.", "At its size, the gap in r²SCAN is typically 20 to 40% too narrow, by our tests, and can be under half the real one."]}, "run_times": {"this_property": ["HSE06 single point with band energies (26 atoms, 45 k-points, bands at 11 k-points): 1.8 min on 16 vCPUs (Intel Xeon).", "r²SCAN single point with independent-particle optics (26 atoms, 81 k-points, 216 bands, k·p interpolation between the k-points): 79 s on 16 vCPUs (Intel Xeon).", "r²SCAN single point with independent-particle optics (26 atoms, 81 k-points, 1 k-point for the optics, 36 empty bands): 27 s on 16 vCPUs (Intel Xeon).", "Together these used 57 vCPU-minutes."]}}